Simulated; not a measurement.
{"formula": "Mn2SnF8", "space_group": "C2/m", "property": "band gap and magnetic moments under pressure", "method": {"name": "r²SCAN+U (U = 1.7 eV on Mn), from cells of slightly less and more volume with the shape and atoms relaxed, at 0 K", "program": "dft", "known_error": "In our tests of r²SCAN on nine mostly stiff crystals without moments, the gap's dE/d ln V was on average 1.0 eV from the measured one and its dE/dP 7 meV per GPa, though a soft crystal's error per GPa can be many times that, and those tests say nothing of a magnet's slopes."}, "notes": ["The slopes leave out spin–orbit coupling, which can change them.", "The remaining notes are on the crystal's structure and ground state.", "In our tests on five chlorides and bromides, the gap in r²SCAN with a U was up to 1.5 eV too narrow. We have tested no fluoride, whose gap may be several eV too narrow.", "r²SCAN+U can choose the wrong magnetic order, or give one to a crystal that really has none."], "caution": "Some of these results are doubtful; see the notes after them.", "structure": {"cell": {"a": 9.193, "b": 7.054, "c": 4.43, "beta": 104.09}, "sites": [["Mn", "4i", 0.3584, 0, 0.6703], ["Sn", "2a", 0, 0, 0], ["F", "4i", 0.1388, 0, 0.7296], ["F", "4i", 0.4075, 0, 0.2171], ["F", "8j", 0.1289, 0.1998, 0.2443]], "relaxed_in": "r²SCAN+U (U = 1.7 eV on Mn)", "starting_structure": "a calculated one from the Alexandria database"}, "values": {"gap_slope_with_pressure_meV_per_GPa": 6.2, "gap_slope_with_log_volume_eV": -0.32, "least_direct_gap_slope_with_log_volume_eV": -0.36, "log_moment_slope_with_log_volume": 0.01, "hydrostatic_bulk_modulus_GPa": 50.7}, "ground_state": {"method": "r²SCAN+U", "program": "dft", "energy_above_hull_meV_per_atom": 44, "band_gap_eV": 2.9, "band_gap_with_spin_orbit_eV": 2.9, "magnetic_order": "antiferromagnetic"}, "notes_on_the_results": {"notes": ["With 2% less and more volume (steps of 0.02 in ln V), and the shape and atoms relaxed, in the same magnetic order, the pressure changes by +1.22 and −0.81 GPa, which is a bulk modulus of 50.7 GPa. Each 1% of volume changes a by 0.37%, b by 0.26% and c by 0.12%, and the angles too.", "The r²SCAN+U gap changes by +8 meV when squeezed and by −4 meV when stretched, so dE/d ln V is −0.32 eV and dE/dP is 6.2 meV per GPa. The two sides differ, so that slope is rough.", "The least direct gap changes by +10 meV when squeezed and by −5 meV when stretched, so its dE/d ln V is −0.36 eV and its dE/dP is 7.2 meV per GPa. The two sides differ, so that slope is rough.", "The integral of the spin density's size, which is 0.90 μB per atom, changes by −0.02% when squeezed and by +0.01% when stretched, so d ln m/d ln V is 0.01.", "A slope of under 1 eV in the volume is within the method's error, so even its sign is unsure."]}, "run_times": {"this_property": ["r²SCAN+U relaxation in a fixed cell, 11 runs (22 atoms, 160 k-points, spin-polarised): from 41 s (3 steps) to 62 s (5 steps) on 16 vCPUs (AMD EPYC), summing to 9.1 min.", "r²SCAN+U single point with band energies, 3 runs (22 atoms, 160 k-points, bands at 94 k-points, spin-polarised): 32 to 37 s each on 16 vCPUs (AMD EPYC), summing to 1.7 min.", "Together these used 2.9 vCPU-hours."]}}